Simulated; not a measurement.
{"formula": "TiOF", "space_group": "P2/m", "property": "altermagnetism and spin splitting", "method": {"name": "r²SCAN+U (U = 1.4 eV on Ti)", "program": "dft", "known_error": "Its classing of a given order agreed with a second analysis for all 137 antiferromagnets in our tests, so it is as sure as the calculated order and structure."}, "notes": ["In the calculated order, spins are opposed in all of the Ti–Ti pairs at 2.86 Å and in none at 2.96 Å. The real crystal's pattern can be another.", "The remaining notes are on the crystal's structure and ground state.", "r²SCAN+U can choose the wrong magnetic order, or give one to a crystal that really has none.", "A U can give moments to a compound with one d electron that really has none, as it does the metal SrVO₃, and VO₂, whose ions really pair.", "With a U, an order of the d orbitals can distort a crystal far more than it really does."], "structure": {"cell": {"a": 2.859, "b": 2.957, "c": 3.948, "beta": 91.86}, "sites": [["Ti", "1a", 0, 0, 0], ["O", "1e", 0.5, 0.5, 0], ["F", "1c", 0, 0, 0.5]], "relaxed_in": "r²SCAN+U (U = 1.4 eV on Ti)", "starting_structure": "a calculated one from the Materials Project"}, "values": {"is_altermagnet": false, "largest_spin_moment_within_a_sphere_μB": 0.6}, "ground_state": {"method": "r²SCAN+U", "program": "dft", "energy_above_hull_meV_per_atom": 65, "magnetic_order": "antiferromagnetic"}, "notes_on_the_results": {"notes": ["It isn't an altermagnet, since a translation takes one spin's atoms to the other's, which makes the two spins' bands the same at every k-point. None of the orders that were searched is one.", "The remaining notes are on the crystal's structure and ground state.", "The crystal's relaxation began in space group P4/mmm with 3 atoms in the primitive cell, and didn't keep that symmetry.", "The crystal lies 65 meV per atom above another structure of this formula, one from our own calculations in space group Pmn2_1."]}}